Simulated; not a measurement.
{"formula": "K5US5", "space_group": "C2/m", "property": "effective masses", "method": {"name": "r²SCAN+rVV10 without spin–orbit coupling or phonons, as the bare bands' conductivity masses, averaged over each edge's carriers at 300 K", "program": "The DFT code and BoltzTraP2 26.3.1"}, "notes": ["A carrier's mass is the harmonic mean over directions.", "The distance to the next band is the least at one k-point, among the states within 0.1 eV of the edge.", "The masses are averaged over magnetic domains.", "The moments are held in their order, which a real crystal may have lost at 300 K. Another order, even of nearly the same energy, can halve or double a heavy mass.", "Values are capped at 50 mₑ. A heavier mass is only rough, and the interpolation's noise can make it far too light.", "In reality an actinide's 5f bands are much changed by spin–orbit coupling and by correlation, which are left out, so the figures for any edge that is made of them are only a rough guide.", "The remaining notes are on the crystal's structure and ground state.", "A partly filled 5f shell has several states in r²SCAN, and a calculation can end in one that is up to 0.1 eV per atom above the lowest, with another gap and another ranking of the magnetic orders.", "The ground state's moments on uranium are the spins alone, without the orbital moments that spin–orbit coupling brings. The real moments on uranium, and their order, may be quite different, or they may vanish.", "r²SCAN puts the filled 5f levels of uranium too high and the empty ones too low, so the real gap may be much wider than r²SCAN's.", "With spin–orbit coupling a gap in r²SCAN+rVV10 is usually too narrow, so it needn't be nearer the real one than the gap without.", "r²SCAN+rVV10 can choose the wrong magnetic order, or give one to a crystal that really has none."], "caution": "Some of these results are doubtful; see the notes after them.", "values": {"electron_mass_mₑ": 7.4, "electron_masses_by_direction_mₑ": {"along b": 2.5, "at 27° from the normal to the ab plane": "over 50", "at 2° from [10−1]": "over 50"}, "electron_density_of_states_mass_mₑ": 11, "effective_density_of_conduction_states_at_300_K_per_cm3": 8.9e+20, "distance_to_the_next_conduction_band_of_its_spin_eV": 0.1, "hole_mass_mₑ": "over 50", "hole_masses_by_direction_mₑ": {"along a": "over 50", "along b": "over 50", "normal to the ab plane": "over 50"}, "hole_density_of_states_mass_mₑ": 24, "effective_density_of_valence_states_at_300_K_per_cm3": 2.9e+21, "distance_to_the_next_valence_band_of_its_spin_eV": 0.35}, "structure": {"cell": {"a": 14.337, "b": 5.857, "c": 8.496, "beta": 109.28}, "sites": [["K", "2a", 0, 0, 0], ["K", "4i", 0.3031, 0, 0.1849], ["K", "4i", 0.3251, 0, 0.6546], ["U", "2c", 0, 0, 0.5], ["S", "2d", 0, 0.5, 0.5], ["S", "4i", 0.1324, 0, 0.3549], ["S", "4i", 0.14, 0, 0.7921]], "relaxed_in": "r²SCAN+rVV10", "starting_structure": "a calculated one from the Alexandria database"}, "ground_state": {"method": "r²SCAN+rVV10", "program": "dft", "energy_above_hull_meV_per_atom": 42, "magnetic_order": "antiferromagnetic"}, "notes_on_the_results": {"notes": ["Electrons: 2.51 mₑ along b, 180 at 27° from the normal to the ab plane and 840 at 2° from [10−1], with a harmonic mean of 7.40. Their density-of-states mass, with all bands and valleys, is 10.8 mₑ. At the edge's own wavevector, the next band of its spin lies 0.26 eV higher. Among the states within 0.1 eV of the edge, that vertical distance falls to about 0.10 eV.", "Holes: 32000 mₑ along a, over 100000 along b and over 100000 normal to the ab plane, with a harmonic mean of 76000. Their density-of-states mass, with all bands and valleys, is 23.7 mₑ. At the edge's own wavevector, the next band of its spin lies 0.37 eV lower. Among the states within 0.1 eV of the edge, that vertical distance falls to about 0.35 eV.", "The gap of these bands, 1.33 eV, is well under HSE06's, 2.60, so their edges may be other states than the real ones, or have other shapes.", "The magnetic cell is twice as large as the crystal's primitive cell. That folds the bands, so the next band can be the same one, brought from another wavevector.", "A check of the slopes at some points suggests that the interpolation makes the holes about 8% too light."], "on_the_method": {"known_error": "We have no test on magnets or on bands as narrow as its electrons' and holes', whose masses depend strongly on the functional, and whose real carriers often hop as small polarons."}}, "run_times": {"this_property": ["r²SCAN+rVV10 single point with band energies, 5 runs (22 atoms, 60 k-points, spin-polarised): from 37 s (bands at 1 k-point) to 2.3 min (bands at 320 k-points) on 16 vCPUs (Intel Xeon), summing to 8.7 min.", "BoltzTraP2, band interpolation and Boltzmann transport (22 atoms, 16 bands, 311 irreducible k-points): 4 s on 4 vCPUs (Intel Xeon).", "Together these used 2.3 vCPU-hours."]}}